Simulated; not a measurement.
{"property": "capture of carriers at a defect's level", "host": "monoclinic HfO₂", "formula": "HfO2", "space_group": "P2_1/c", "defect": "La on a site of Hf next to N on a site of O", "symbol": "La_Hf–N_O", "level": "(0/-1)", "lies_on": "site 1 of O's 2 kinds (4 Hf at a mean 2.20 Å in the crystal)", "method": "Every value is calculated by DFT, and not measured, in our plane-wave PAW DFT code. Each is under its method's name: the screened hybrid HSE06; DD-r²SCAN, which is r²SCAN with a share of 1/ε∞ = 0.22 of unscreened exact exchange; the middle-range hybrid HISS; or plain r²SCAN, whose gap is too narrow. The cell has 144 sites, on r²SCAN's lattice, with one mean-value k-point and smooth cutoffs centred on 510 eV (HSE06 and HISS) and 540 eV (DD-r²SCAN and r²SCAN). Each charge's start came from a search of many sites, shapes and spins in r²SCAN and HSE06, on an earlier build. HSE06 relaxed those starts. To find two states that a downhill path joins, one charge's structure is then given the other charge and relaxed. Each method relaxed both states at those spins, and followed each along the line through the minima, with closed shells kept unpolarised. Lower electronic states were searched for at both minima's structures, and not at the other points. The points take a looser SCF tolerance than the default, which moved a test's energy by under 0.2 meV. Where the carrier leaves its orbital on the defect, the difference of the two curves is extended as a straight line. Levels have Kumagai and Oba's correction (Phys. Rev. B 89, 195205), and count from that method's own band edges. The ions beyond the cell are added, as a second vibration that a point charge displaces, to the relaxation energies, Huang–Rhys factors, light, barriers and cross-sections. Cross-sections follow Alkauskas, Yan and Van de Walle (Phys. Rev. B 90, 075202), on each method's anharmonic curves. All take HSE06's electron–phonon coupling with the bands within 26 meV of the edge, uncorrected for the cell's charge, and a point charge's Sommerfeld factor at HSE06's harmonic mean mass. That analysis is by our own code. There is no spin–orbit coupling, dispersion term, vibrational entropy or narrowing of the gap by vibrations.", "lab_check": {"result": "This kind missed most of the marks that were set before it was compared with measurements. Only its levels passed. The figures are HSE06's, mostly for Si, Ge and GaN, and no gate oxide or silicon nitride was checked.", "levels": "Passed in HSE06 and DD-r²SCAN, and missed in the other two. 55 of 57 were found, and missed by 0.13 eV on average (10% of the gap), and by up to 0.67. DD-r²SCAN's missed by 0.13, HISS's by 0.18 and r²SCAN's by 0.28. Differences within a host missed by 0.14 eV, which is 90% of their mean size, though those over 0.2 eV had the right sign in 93% of pairs. The only three in oxides (Ga₂O₃ and ZnO) were all about 0.4 eV too shallow (34 to 71% of their depth). HSE06's gaps of GaN and AlN are 8% too narrow, and the other hybrids' 5 to 16% too wide. Oxides' gaps may be further off.", "relaxation_energies": "Missed. 20 were too large by 0.17 eV on average (53% of the measured mean), as an offset and not a factor, and the other hybrids' were larger still. In GaN about 0.07 eV of that comes from how the measured ones are defined. Changes within a host were good to 28%, and those over 0.1 eV had the right sign in 96% of pairs. Ten phonon energies were 37% too low, largely as they leave out the ions beyond the cell.", "light": "Missed. All 16 energies were too low, by 0.45 eV on average (17%; DD-r²SCAN's missed by 12% and HISS's by 11%) and by up to 1.3 in ZnO, though changes over 0.2 eV within a host all had the right sign. Ten widths in GaN were within 11% on average, but their order was unreliable.", "cross_sections": "Missed badly. 30 of 44 got a value. The 16 that release under three times their relaxation energy were off by a median factor of 10, and by up to 10⁵. The other 14 were off by a median factor of about 6,000, and by up to 10¹⁰ or more, nearly all too low, as were all 7 at attractive centres.", "barriers": "Missed. The cross-sections' own had a value for only 11, which missed by 0.02 eV on average, or as much as their size. Of the 16 classical barriers on the curves, 8 were under 0.1 eV, and the rest were 0.12 to 2.3 eV. So a high barrier or a small cross-section here doesn't show that the real capture is slow."}, "known_error": "A random sample, of 69 levels of 25 defects, was repeated in HSE06 in a cell about twice as large, at one k-point. In gaps over 2 eV the levels moved by 0.3% of the gap on average, the relaxation energies by 1.5% of their mean and the barriers by 5% of theirs. In narrower gaps those were 1.3%, 7% and 27%, the last mostly in a few cases. Cross-sections typically moved under twofold, but at worst by over 10⁵ (in Ge). By the later, fuller set of those repeats, about one in nine distances between the minima, and one in seven Huang–Rhys factors, moved by 10% or more. Searching 26 crossings in all coordinates changed their barriers by about 20% of their mean, and lowered 5 by over 0.1 eV. In a small cell, VASP's HSE06 repeated 172 sums of the two relaxation energies to 0.3% of their mean in the wider gaps, and to 0.5% in the narrower. In one more it ended in another electronic state, and was 55% higher. A barrier that rests on an extended curve is rough. Searching 61 defects again, with three times the random moves, found a lower state at 7 of their 183 stable charges (4%).", "definitions": "Q is the mass-weighted distance along the straight line from the higher charge's minimum (x = 0) to the lower's (x = 1). A charge's relaxation energy is its energy at the other's structure above its own minimum. Its phonon energy is from the cell's curvature along Q about that minimum, and its Huang–Rhys factor counts the phonons in its relaxation. A barrier on the curves is the least classical energy at which the two states meet, with the carrier at its band's edge. Tunnelling or a crossing off the line can make a real activation energy far lower, and a repulsive centre's field adds to it. Marcus's is (released − λ)²/4λ, for the mean relaxation energy λ, where the two are within twofold. A capture is inverted if it releases more than the final charge's relaxation energy. Light's energies are vertical ones, between the level and that band's edge. They're given where they lie in the gap and both charges keep the carrier on the defect, and don't show that it glows. A width is at half height, for a Gaussian. It takes one vibration along the line for all those in the cell, and so is narrower than they would give wherever soft and stiff ones both take part. A cross-section is for direct capture by many phonons alone, into one final structure, and is the coefficient over √(3kT/m), with the density-of-states mass. It leaves out capture through excited or hydrogen-like states, other vibrations, Auger capture and light, so a real one can be far larger. The carrier is taken to be in its band, though many oxides trap holes by themselves. A host's atom between the sites, with an empty site beside it, has sometimes just swung aside by about 1 Å, with its bonds whole. A small v is a vacancy.", "notes_with_values_in_HSE06_unless_they_name_another_method": ["In this host HSE06 traps a hole with no defect, about 0.11 eV from its band's edge. So a defect binds one only by as much as its level is deeper than that.", "Some of these results are doubtful; see the notes after them."], "band_gap_eV": {"HSE06": 5.72, "DD-r²SCAN": 6.58, "HISS": 6.58, "r²SCAN": 4.59}, "level_above_valence_band_eV": {"HSE06": 0.35, "DD-r²SCAN": 1.48, "HISS": 1.68, "r²SCAN": 0.01}, "distance_between_the_minima_u½Å": {"HSE06": 2.03, "DD-r²SCAN": 5.44, "HISS": 5.5, "r²SCAN": 1.55}, "longest_move_of_an_atom_Å": {"HSE06": 0.14, "DD-r²SCAN": 0.86, "HISS": 0.87, "r²SCAN": 0.09}, "part_of_each_relaxation_energy_from_ions_beyond_the_cell_eV": 0.28, "states": [{"charge": 0, "net_spin_μB": 0, "structure_in_HSE06": "One La lies on a 7-fold site of Hf, with 6 O at 2.19 to 2.45 Å and 1 N at 2.34 Å. One N lies on a 4-fold site of O, with 3 Hf at 2.23 to 2.30 Å, 1 La at 2.34 Å and 7 O at 2.54 to 2.84 Å. Those two atoms are 2.34 Å apart.", "relaxation_energy_eV": {"HSE06": 0.61, "DD-r²SCAN": 1.58, "HISS": 1.88, "r²SCAN": 0.47}, "phonon_energy_meV": {"HSE06": 26, "DD-r²SCAN": 60, "HISS": 66, "r²SCAN": 27}, "Huang_Rhys_factor": {"HSE06": 16.0, "DD-r²SCAN": 25.0, "HISS": 28.0, "r²SCAN": 11.0}}, {"charge": -1, "net_spin_μB": 1, "structure_in_HSE06": "One La lies on a 7-fold site of Hf, with 6 O at 2.23 to 2.44 Å and 1 N at 2.42 Å. One N lies on a 4-fold site of O, with 3 Hf at 2.17 to 2.24 Å, 1 La at 2.42 Å and 6 O at 2.58 to 2.81 Å. Those two atoms are 2.42 Å apart.", "relaxation_energy_eV": {"HSE06": 0.69, "DD-r²SCAN": 4.49, "HISS": 4.69, "r²SCAN": 0.56}, "phonon_energy_meV": {"HSE06": 29, "DD-r²SCAN": 33, "HISS": 34, "r²SCAN": 31}, "Huang_Rhys_factor": {"HSE06": 18.0, "DD-r²SCAN": 130.0, "HISS": 130.0, "r²SCAN": 12.0}}], "electron_capture": {"reaction": "La_Hf–N_O(0) + e⁻ → La_Hf–N_O(-1)", "centre": "neutral", "energy_released_eV": {"HSE06": 5.37, "DD-r²SCAN": 5.1, "HISS": 4.9, "r²SCAN": 4.58}, "barrier_rests_on_an_extended_curve_in": "DD-r²SCAN and HISS", "barrier_on_the_curves_eV": {"HSE06": "over 2.5", "DD-r²SCAN": 0.02, "HISS": 0.0, "r²SCAN": "over 2.5"}, "Marcus's_barrier_eV": {"HSE06": "over 2.5", "r²SCAN": "over 2.5"}, "emitted_light_eV": {"HSE06": 4.68, "DD-r²SCAN": 0.61, "HISS": 0.21, "r²SCAN": 4.02}, "its_width_at_0_K_eV": {"HSE06": 0.45, "r²SCAN": 0.43}, "doubts_on_the_cross_section": "In HSE06 the capture releases over three times its relaxation energy, where one vibration gives far too little, and other routes usually take over. The coupling along the line is very weak, as it is where symmetry forbids it, so other vibrations, or a band just past the edge, may carry the capture.", "direct_multiphonon_cross_section_at_300_K_cm²": {"HSE06": "under 1e-24", "r²SCAN": "under 1e-24"}, "in_HSE06": {"coupling_eV_per_u½Å": 0.0013, "coupling_taken_at": "La_Hf–N_O(0)", "Sommerfeld_factor_at_300_K": 1.0}}, "hole_capture": {"reaction": "La_Hf–N_O(-1) + h⁺ → La_Hf–N_O(0)", "centre": "attractive", "energy_released_eV": {"HSE06": 0.35, "DD-r²SCAN": 1.48, "HISS": 1.68, "r²SCAN": 0.01}, "barrier_on_the_curves_eV": {"HSE06": 0.03, "DD-r²SCAN": 0.01, "HISS": 0.03}, "Marcus's_barrier_eV": {"HSE06": 0.03, "r²SCAN": 0.12}, "absorbed_light_that_frees_the_carrier_eV": {"HSE06": 1.04, "DD-r²SCAN": 5.97, "HISS": 6.37, "r²SCAN": 0.57}, "doubts_on_the_cross_section": "The coupling along the line is very weak, as it is where symmetry forbids it, so other vibrations, or a band just past the edge, may carry the capture. An attractive centre often captures much faster through its hydrogen-like states.", "direct_multiphonon_cross_section_at_300_K_cm²": {"HSE06": 2.5e-16, "r²SCAN": 3.4e-18}, "in_HSE06": {"coupling_eV_per_u½Å": 0.0016, "coupling_taken_at": "La_Hf–N_O(0)", "Sommerfeld_factor_at_300_K": 15.0, "coefficient_at_300_K_cm³_per_s": 1.6e-09, "cross_section_cm²": {"150 K": 5e-16, "450 K": 1.7e-16}, "its_activation_energy_near_300_K_eV": -0.02}}, "agreement_between_methods": {"the_level_lies": {"in the gap's lower half": "HSE06, DD-r²SCAN, HISS and r²SCAN"}, "the_lower_barrier_on_the_curves_is": {"the hole's": "HSE06 and r²SCAN", "neither, within 0.05 eV or both too high": "DD-r²SCAN and HISS"}, "the_electron's_capture_is": {"inverted": "HSE06, DD-r²SCAN, HISS and r²SCAN"}, "the_hole's_capture_is": {"not inverted": "HSE06, DD-r²SCAN, HISS and r²SCAN"}, "range_of_λ_among_the_hybrids_as_percent_of_its_mean": 114}, "atoms_in_HSE06": {"orbital_that_takes_the_carrier": "By Löwdin's projections at x = 0.5 and one k-point, which can make like atoms differ, it has 55% on N1 (mostly p), 7% on La1 (mostly p), 6% on O1 (mostly p) and 5% on O8 (mostly p), and 2% on the half of the atoms that is furthest from the defect.", "bonds_and_near_distances_that_change_most_Å_from_0_to_-1": ["La1–N1 2.339 → 2.421", "Hf2–N1 2.293 → 2.221", "Hf1–N1 2.228 → 2.170", "Hf3–N1 2.296 → 2.240", "Hf4–O1 2.020 → 1.975", "Hf5–O7 2.186 → 2.141"], "columns": "atom | place at x = 0, in Å from the defect's middle | move to x = 1, in Å | moments at x = 0 and 1, in μB | Bader charges likewise", "nearest_atoms": ["La1 | 0.63 -0.56 0.81 | 0.00 -0.04 0.04 | 0.00 0.09 | 2.17 2.16", "N1 | -0.63 0.56 -0.81 | -0.01 0.03 -0.02 | 0.00 0.69 | -1.05 -1.33", "O1 | 2.47 -1.65 1.29 | 0.07 -0.02 0.01 | 0.00 0.02 | -1.28 -1.35", "O2 | 1.81 1.21 0.16 | 0.01 -0.04 0.00 | 0.00 0.01 | -1.33 -1.34", "Hf1 | -1.24 -1.09 -2.19 | 0.02 0.05 0.03 | 0.00 0.02 | 2.72 2.72", "Hf2 | 1.13 1.71 -1.72 | -0.05 -0.04 0.01 | 0.00 0.02 | 2.74 2.73", "Hf3 | -1.64 2.10 0.56 | 0.02 -0.03 -0.03 | 0.00 0.02 | 2.73 2.74", "O3 | -0.18 -2.16 -0.64 | 0.00 -0.01 0.01 | 0.00 0.01 | -1.39 -1.40", "O4 | 1.38 0.13 2.95 | 0.03 0.01 0.04 | 0.00 0.01 | -1.31 -1.35", "O5 | -1.05 0.66 1.99 | -0.02 0.00 0.02 | 0.00 0.01 | -1.38 -1.40", "O6 | -0.58 -2.20 2.17 | -0.03 -0.01 0.02 | 0.00 0.00 | -1.39 -1.39", "O7 | -0.12 0.60 -3.30 | 0.03 -0.01 -0.05 | 0.00 0.03 | -1.37 -1.40", "O8 | -2.27 2.60 -1.42 | -0.09 0.11 0.03 | 0.00 0.03 | -1.30 -1.35", "O9 | -0.04 3.22 -0.49 | -0.01 0.01 -0.01 | 0.00 0.00 | -1.41 -1.41", "Hf4 | 3.53 -3.16 0.48 | 0.01 0.00 0.01 | 0.00 0.00 | 2.77 2.76", "Hf5 | 1.46 -0.54 -4.28 | 0.00 0.01 -0.01 | 0.00 0.00 | 2.77 2.77", "O10 | 4.70 -2.09 2.14 | 0.07 0.00 0.02 | 0.00 0.00 | -1.39 -1.41"]}, "curves_in_HSE06": {"columns": "x | Q in u½Å | the cell's energy in eV above its own minimum, of La_Hf–N_O(0) | of La_Hf–N_O(-1). Brackets mark a point that the curve leaves out, as one charge's electrons are changing their state there or before it, and a dash one that wasn't obtained.", "points": ["-2.68 | -5.44 | 2.605 | 5.489", "-1.99 | -4.03 | 1.405 | 3.601", "-1.31 | -2.67 | 0.606 | 2.162", "-0.65 | -1.31 | 0.145 | 1.096", "0.00 | 0.00 | 0.000 | 0.404", "0.25 | 0.51 | 0.021 | 0.227", "0.50 | 1.01 | 0.083 | 0.101", "0.75 | 1.52 | 0.185 | 0.025", "1.00 | 2.03 | 0.325 | 0.000", "1.59 | 3.22 | 0.792 | 0.140", "2.22 | 4.49 | (1.452) | 0.601", "2.86 | 5.79 | (2.218) | 1.400", "3.53 | 7.15 | – | 2.596"]}, "host_crystal": {"primitive_cell_Å": ["5.1136 0.0000 -0.0068", "0.0000 5.1816 0.0000", "-0.8647 0.0000 5.2237"], "supercell_matrix": [[-1, 2, -1], [1, 2, 1], [2, -1, -1]], "nearest_image_Å": 12.4, "means_over_directions_in_r²SCAN": {"optical_permittivity": 4.55, "static_permittivity": 17.6, "mean_longitudinal_optical_phonon_meV": 83}, "masses_of_one_band_and_valley_in_HSE06": {"electron": {"density_of_states": 1.6, "harmonic_mean": 1.3}, "hole": {"density_of_states": 3.1, "harmonic_mean": 2.7}}}, "notes_on_the_results": {"notes_with_values_in_HSE06_unless_they_name_another_method": ["This La_Hf–N_O(0) lies 2.05 eV above the lowest that was found at that charge, which lies on site 2 of O's 2 kinds (3 Hf at a mean 2.08 Å in the crystal) and is no longer the defect as it's named. The level between the two charges' lowest states, which needs a change of site, is at 2.40 eV from the valence band's edge.", "At its own structure La_Hf–N_O(0) has a lower electronic state than the one whose values are given: by 0.16 eV in HSE06 (net spin 0 μB) and 0.07 eV in r²SCAN (net spin 0 μB).", "At the other charge's structure La_Hf–N_O(0) has a lower electronic state than the one whose values are given: by 0.29 eV in HSE06 (net spin 2 μB), 0.34 eV in DD-r²SCAN (net spin 0 μB), 0.58 eV in HISS (net spin 2 μB) and 0.26 eV in r²SCAN (net spin 2 μB).", "La_Hf–N_O(-1) is never the lowest charge if another defect of the same atoms counts at 0 (a negative U), by at least 0.09 eV: 0 and -2 are equal at 2.31 eV from the valence band's edge, though their lowest states and its own aren't all on one kind of site.", "In DD-r²SCAN and HISS an atom ended over 0.25 Å from its start, so the values are for another structure than HSE06's.", "In DD-r²SCAN and HISS the carrier changes its orbital on the defect between the minima. The curves keep to one orbital, so barriers beyond that change are less sure.", "In DD-r²SCAN and HISS an atom moves by over 0.6 Å, so one straight vibration describes the change only roughly.", "With no defect, this host traps two holes in HSE06 as an O–O bond, and this level is little deeper than that, if at all. "]}, "run_times": ["HSE06 relaxation and search for lower electronic states in our DFT code, 4 runs (144 atoms): 29 to 210 s each on one H100.", "HSE06 in our DFT code: both charges' relaxations, the points of both curves, and the searches for lower electronic states (144 atoms): 460 s on one H100.", "HSE06 relaxation of the perfect supercell, and band edges in the primitive cell, in our DFT code (144 atoms): 19 s on one H200.", "HSE06 electron–phonon couplings with the band edges in our DFT code (144 atoms): 76 s on one H100.", "DD-r²SCAN in our DFT code: both charges' relaxations, the points of both curves, and the searches for lower electronic states (144 atoms): 413 s on one H100.", "DD-r²SCAN relaxation of the perfect supercell, and band edges in the primitive cell, in our DFT code (144 atoms): 17 s on one H200.", "HISS in our DFT code: both charges' relaxations, the points of both curves, and the searches for lower electronic states (144 atoms): 436 s on one H100.", "HISS relaxation of the perfect supercell, and band edges in the primitive cell, in our DFT code (144 atoms): 49 s on one H200.", "r²SCAN in our DFT code: both charges' relaxations, the points of both curves, and the searches for lower electronic states (144 atoms): 2,739 s on 32 vCPUs (AMD EPYC 9755).", "r²SCAN relaxation of the perfect supercell, and band edges in the primitive cell, in our DFT code (144 atoms): 20 s on 32 vCPUs (AMD EPYC)."]}